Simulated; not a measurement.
{"formula": "Sc4GaAsSe2", "space_group": "P2/m", "property": "electric field gradients and quadrupole couplings", "method": {"name": "r²SCAN", "program": "dft", "known_error": "In our tests on 74 crystals, 83 quadrupole couplings of various elements lay typically 10% from the measured ones, and within 25% four times in five, though small ones can be far off."}, "notes": ["The gradients are for atoms at rest. Vzz is the tensor's principal value of largest size. A coupling is the size of eQVzz/h, for the isotope's tabulated quadrupole moment Q (Stone, IAEA, INDC(NDS)-0833, 2021). A site's number counts its element's sites in the structure's order."], "caution": "Some of these results are doubtful; see the notes after them.", "structure": {"cell": {"a": 6.752, "b": 3.802, "c": 6.814, "beta": 108.71}, "sites": [["Sc", "2m", 0.2513, 0, 0.7647], ["Sc", "2n", 0.2487, 0.5, 0.2435], ["Ga", "1a", 0, 0, 0], ["As", "1e", 0.5, 0.5, 0], ["Se", "1f", 0, 0.5, 0.5], ["Se", "1g", 0.5, 0, 0.5]], "relaxed_in": "r²SCAN", "starting_structure": "a calculated one from the Alexandria database"}, "values": {"sites": {"Sc1": {"Vzz_1e21_V_per_m2": -0.77, "asymmetry": 0.27, "isotope": "45Sc", "quadrupole_coupling_size_MHz": 4.11, "highest_NQR_line_MHz": 0.874}, "Sc2": {"Vzz_1e21_V_per_m2": 0.76, "asymmetry": 0.12, "isotope": "45Sc", "quadrupole_coupling_size_MHz": 4.06, "highest_NQR_line_MHz": 0.868}, "Ga": {"Vzz_1e21_V_per_m2": 6.47, "asymmetry": 0.24, "isotope": "69Ga", "quadrupole_coupling_size_MHz": 26.8, "highest_NQR_line_MHz": 13.5}, "As": {"Vzz_1e21_V_per_m2": -1.11, "asymmetry": 0.1, "Vzz_axis": "along b", "isotope": "75As", "quadrupole_coupling_size_MHz": 8.38, "highest_NQR_line_MHz": 4.2}, "Se1": {"Vzz_1e21_V_per_m2": 1.72, "asymmetry": 0.02}, "Se2": {"Vzz_1e21_V_per_m2": 2.25, "asymmetry": 0.5}}}, "ground_state": {"method": "r²SCAN", "program": "dft", "energy_above_hull_meV_per_atom": 55, "magnetic_order": "none"}, "notes_on_the_results": {"notes": ["By Löwdin's projections, As's p orbital along the axis of Vzz holds 1.38 electrons, and the two across it 1.38 each on average. These counts move charge from anions to cations, so they compare only between sites with like neighbours, and to about 0.03 electron. In our tests an imbalance of under 0.2 electron followed the gradient poorly.", "At Sc1, Sc2, Ga, Se1 and Se2, a coarser mesh of k-points may change the gradient by up to a quarter, or by 0.04 × 10²¹ V/m² where it is small."]}, "run_times": {"this_property": ["r²SCAN single point with electric field gradients, 2 runs (8 atoms): 20 s (1,152 k-points) and 36 s (2,448 k-points) on 16 vCPUs (AMD EPYC).", "r²SCAN single point (8 atoms, 560 k-points): 14 s on 16 vCPUs (AMD EPYC).", "Together these used 19 vCPU-minutes."]}}